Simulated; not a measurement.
{"formula": "MnAu6Al", "space_group": "I4/mmm", "property": "electric field gradients and quadrupole couplings", "method": {"name": "r²SCAN", "program": "dft", "known_error": "These runs use the DFT code's usual PAW data, as the ground state did."}, "notes": ["The gradients are for atoms at rest. Vzz is the tensor's principal value of largest size. A coupling is the size of eQVzz/h, for the isotope's tabulated quadrupole moment Q (Stone, IAEA, INDC(NDS)-0833, 2021). A site's number counts its element's sites in the structure's order.", "Spin–orbit coupling is left out, which can move the gradients at and beside Au. In our tests it moved some heavy elements' by next to nothing, and Bi's in Bi₂Se₃ by over half.", "The gradients are those of the magnetic state, whose order, uneven filling of the orbitals or slight distortion can give a site a gradient or an asymmetry that the structure's symmetry forbids. Where it makes a site's atoms differ, the largest is given. An NQR line leaves out the hyperfine field of that order, which would split it.", "The remaining notes are on the crystal's structure and ground state.", "r²SCAN can give a metal moments that are too large, or that the real one lacks, and can choose the wrong order."], "caution": "Some of these results are doubtful; see the notes after them.", "structure": {"cell": {"a": 4.577, "c": 12.843}, "sites": [["Mn", "2a", 0, 0, 0], ["Au", "4e", 0, 0, 0.2495], ["Au", "8g", 0, 0.5, 0.1146], ["Al", "2b", 0, 0, 0.5]], "relaxed_in": "r²SCAN", "starting_structure": "a calculated one from the Alexandria database"}, "values": {"sites": {"Mn": {"Vzz_1e21_V_per_m2": 0.53, "asymmetry": 0.0, "isotope": "55Mn", "quadrupole_coupling_size_MHz": 4.23, "highest_NQR_line_MHz": 1.27}, "Au1": {"Vzz_1e21_V_per_m2": -0.81, "asymmetry": 0.0, "Vzz_axis": "along c (towards a neighbouring Mn)", "isotope": "197Au", "quadrupole_coupling_size_MHz": 10.7, "highest_NQR_line_MHz": 5.33}, "Au2": {"Vzz_1e21_V_per_m2": -4.89, "asymmetry": 0.84, "Vzz_axis": "along c (towards a neighbouring Au)", "isotope": "197Au", "quadrupole_coupling_size_MHz": 64.7, "highest_NQR_line_MHz": 36.0}, "Al": {"Vzz_1e21_V_per_m2": 0.45, "asymmetry": 0.0, "isotope": "27Al", "quadrupole_coupling_size_MHz": 1.6, "highest_NQR_line_MHz": 0.479}}}, "ground_state": {"method": "r²SCAN", "program": "dft", "energy_above_hull_meV_per_atom": 28, "magnetic_order": "ferromagnetic"}, "notes_on_the_results": {"notes": ["At Au1, a coarser mesh of k-points changes the gradient by 9%.", "By Löwdin's projections in the DFT code, Au1's d orbitals hold 9.77 electrons, and dxy + dx²−y² − (dxz + dyz)/2 − dz² is +0.03, with z along the axis of Vzz; Au2's d orbitals hold 9.70 electrons, and dxy + dx²−y² − (dxz + dyz)/2 − dz² is 0.00, with z along the axis of Vzz. These counts move charge from anions to cations, so they compare only between sites with like neighbours, and to about 0.03 electron. A positive imbalance makes Vzz more positive, but uneven p orbitals, which aren't counted, often outweigh it.", "The gradient at Au1 and Au2 is less sure than the known error says. Those of linear gold(I) were 11 to 38% too small, and those of square-planar gold(III) up to 1.9 mm/s off, most of all where the measured one is near zero.", "At Mn and Al, a coarser mesh of k-points may change the gradient by up to a quarter, or by 0.04 × 10²¹ V/m² where it is small.", "Where the asymmetry is near 1, Vzz's sign and axis say little.", "The remaining notes are on the crystal's structure and ground state.", "The crystal's relaxation began in space group Fmmm with 8 atoms in the primitive cell, and ended within 0.03 Å of the higher symmetry of space group I4/mmm."]}, "run_times": {"this_property": ["r²SCAN single point with electric field gradients (8 atoms, 3,087 k-points, spin-polarised): 39 s on 16 vCPUs (Intel Xeon).", "r²SCAN single point with electric field gradients on a coarser k-mesh as a check (8 atoms, 1,600 k-points, spin-polarised): 4.1 min on 4 vCPUs (Intel Xeon).", "r²SCAN single point (8 atoms, 784 k-points, spin-polarised): 70 s on 4 vCPUs (AMD EPYC).", "Together these used 32 vCPU-minutes."]}}